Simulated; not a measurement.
{"formula": "Y4CuIn", "space_group": "C2/c", "property": "relaxed structure and formation energy", "method": {"name": "r²SCAN", "program": "dft", "known_error": "On alloys and other crystals with few anions or none in our tests, it missed measured formation enthalpies by 0.05 eV per atom and volumes by 1.5% on average. Its competing phases and elements may have used any of our builds. Put on one zero, their energies agreed within 0.13 meV per atom in nine of ten, but about one magnetic run in fifty ended in another state."}, "notes": ["A learned potential took the relaxation's first steps, and DFT finished it. No distortion of lower symmetry was looked for, except any that an order of spins or orbitals brings, so the crystal may be unstable against one.", "The hull is built from a list of measured and predicted phases of these elements, in the same method. Most of those were relaxed by a learned potential and then loosely by DFT, which in a few left the potential's cell as it was.", "In our tests the cohesive energies of 22 transition metals missed by 0.4 eV per atom on average, and a compound carries its elements' errors in proportion.", "The states at the Fermi level are averaged over about 0.1 eV.", "A label such as Y1 counts that element's sites, in the structure's order.", "The formation energy is relative to hcp Y (ferromagnetic in r²SCAN, unlike the real metal; the moments lower that metal by about 40 meV per Y atom), fcc Cu and tetragonal In.", "Our list of phases has no other structure of this formula, so none was compared."], "caution": "Some of these results are doubtful; see the notes after them.", "values": {"formation_energy_eV_per_atom": -0.243, "energy_above_hull_meV_per_atom": 92, "cohesive_energy_eV_per_atom": 4.04, "band_gap_eV": 0.0, "states_at_fermi_level_per_eV_per_atom": 0.75, "unenhanced_sommerfeld_coefficient_mJ_per_K2_per_mol_of_atoms": 1.76, "density_g_per_cm3": 5.31, "volume_Å3_per_atom": 27.85, "magnetic_order": "ferromagnetic", "kind_of_order_is_decided_in_this_method": false, "net_moment_μB_per_formula_unit": 0.54, "dimensions_of_bonding": 3, "is_polar": false, "nearest_neighbours_Å": {"Y–Cu": 2.78, "Y–In": 3.21}, "neighbours": {"Y1": "2 Cu at 2.78 and 2.83 Å (68° apart), 2 In at 3.22 and 3.32 Å and 8 Y at 3.41 to 3.77 Å", "Y2": "2 Cu at 3.05 and 3.18 Å, 3 In (1 at 3.21, 1 at 3.29 and 1 at 3.97 Å) and 8 Y at 3.53 to 3.83 Å", "Cu": "8 Y at 2.78 to 3.18 Å and 2 Cu at 3.15 Å", "In": "10 Y (8 at 3.21 to 3.32 and 2 at 3.97 Å)"}, "lowest_mixture_of_other_formulas": [{"formula": "Y8CuIn3", "space_group": "P6_3mc", "share_of_atoms": 0.435, "formation_energy_eV_per_atom": -0.415, "structure_is_by_analogy": true}, {"formula": "Y14Cu3In3", "space_group": "P4_2/nmc", "share_of_atoms": 0.29, "formation_energy_eV_per_atom": -0.303, "structure_is_by_analogy": true}, {"formula": "Y12Cu6In", "space_group": "Im-3", "share_of_atoms": 0.275, "formation_energy_eV_per_atom": -0.24, "structure_is_from": "Alexandria"}], "energy_above_that_mixture_meV_per_atom": 92}, "structure": {"cell": {"a": 8.758, "b": 12.705, "c": 6.291, "beta": 107.31}, "sites": [["Y", "8f", 0.1095, 0.168, 0.0483], ["Y", "8f", 0.2067, 0.4138, 0.3978], ["Cu", "4e", 0, 0.001, 0.25], ["In", "4e", 0, 0.6242, 0.25]], "relaxed_in": "r²SCAN", "before_relaxation": {"source": "a calculated one from the Alexandria database", "space_group": "C2/c", "cell": {"a": 8.745, "b": 12.675, "c": 6.31, "beta": 106.78}, "sites": [["Y", "8f", 0.1103, 0.1687, 0.0474], ["Y", "8f", 0.2073, 0.4097, 0.3998], ["Cu", "4e", 0, 0.0002, 0.25], ["In", "4e", 0, 0.6229, 0.25]]}}, "notes_on_the_results": {"notes": ["The magnetic order is undecided, since a rougher run with opposed spins, which are slight within the atomic spheres, ended near or below parallel spins and wasn't followed up. DFT often gives a metal weak moments that the real one lacks, so this one's may not be real."]}, "run_times": {"relaxation_and_ground_state": ["The learned potential PET-MAD, first guess at the structure, which DFT may not use (12 atoms): 15 s on 4 vCPUs (AMD EPYC).", "r²SCAN single point, 2 runs (12 atoms): 7 s (96 k-points, light settings) and 19 s (30 k-points, spin-polarised) on 4 vCPUs (AMD EPYC).", "r²SCAN single point, 9 runs (12 atoms): from 8 s (270 k-points) to 2.4 min (270 k-points, spin-polarised) on 16 vCPUs, summing to 5.8 min.", "r²SCAN relaxation, 2 runs (12 atoms, 135 k-points): 11 s (7 steps) and 78 s (spin-polarised, 5 steps) on 16 vCPUs.", "r²SCAN single point with band energies (12 atoms, 270 k-points, bands at 219 k-points, spin-polarised): 55 s on 16 vCPUs (AMD EPYC).", "Together these used 2.2 vCPU-hours."]}}